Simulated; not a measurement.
{"formula": "K2Si4O9", "space_group": "P6_3/m", "property": "relaxed structure and ground state", "method": {"name": "vdW-DF3-opt2", "program": "VASP 6.6.1", "in_general": "The crystal is relaxed with density functional theory in VASP, a plane-wave PAW code, using vdW-DF3-opt2, a nonlocal van der Waals functional, with spin. DFT starts from a learned potential's guess (PET-MAD or PET-OMat) where that lies near the starting structure, and from the starting structure too where the guess goes far. A few collinear magnetic orders are tried wherever a moment survives, and the relaxation keeps the starting symmetry unless such an order lowers it. All this is at 0 K, for perfectly ordered crystals, without zero-point energy, spin–orbit coupling or a Hubbard U. VASP gives the energies, forces and stresses, and our own optimiser moves the atoms and the cell, with the stress corrected for the finite cutoff."}, "values": {"volume_Å3_per_atom": 12.1, "density_g_per_cm3": 3.06, "formation_energy_eV_per_atom": -2.787, "band_gap_eV": 4.74, "least_direct_gap_eV": 5.04, "magnetic_order": "none"}, "structure": {"cell": {"a": 6.613, "c": 9.582}, "sites": [["K", "4f", "1/3", "2/3", 0.0569], ["Si", "2b", 0, 0, 0], ["Si", "6h", 0.3642, 0.1284, 0.25], ["O", "6h", 0.4873, 0.4167, 0.25], ["O", "12i", 0.0162, 0.7851, 0.6056]], "relaxed_in": "vdW-DF3-opt2", "starting_structure": "a measured one from the Crystallography Open Database", "before_relaxation": {"space_group": "P6_3/m", "cell": {"a": 6.612, "c": 9.51}, "sites": [["K", "4f", "1/3", "2/3", 0.0578], ["Si", "2b", 0, 0, 0], ["Si", "6h", 0.3653, 0.1319, 0.25], ["O", "6h", 0.4915, 0.4181, 0.25], ["O", "12i", 0.023, 0.7909, 0.6061]]}}, "measured": ["Measured at an unlisted temperature: a = 6.612 Å and c = 9.510 Å (Swanson and Prewitt, American Mineralogist 68, 581, 1983; COD 9000877). That crystal was made under high pressure. The relaxed volume is 0.8% larger. In the measured cell, the relaxed fractional coordinates put every atom within 0.05 Å of its measured place."], "notes_on_the_results": {"notes": ["Relaxed K₂Si₄O₉: space group P6_3/m, 30 atoms in the primitive cell, 12.10 Å³ per atom, 3.06 g/cm³", "Neighbours: K has 12 O at 2.75 to 3.32 Å. Si1 has 6 O at 1.79 Å [SiO₆ octahedron]. Si2 has 4 O (2 at 1.61, 1 at 1.66 and 1 at 1.67 Å) [SiO₄ tetrahedron, angles 103 to 119°]. O1 has 2 Si at 1.66 and 1.67 Å (134° apart) and 4 K (2 at 2.98 and 2 at 3.32 Å). O2 has 2 Si at 1.61 and 1.79 Å (140° apart) and 2 K at 2.75 and 3.01 Å. The shortest Si–Si distance is 3.06 Å, K–Si 3.43 Å and K–K 3.70 Å.", "Formation energy: −2.787 eV per atom, from bcc K (space group Im-3m), Si (space group Fd-3m) and O₂ molecules.", "Magnetism: no moments survive from a start with parallel spins.", "Band gap (vdW-DF3-opt2): 4.74 eV, indirect, from M to Γ. The least direct gap is 5.04 eV, at Γ."]}, "run_times": {"this_calculation": ["The learned potential PET-MAD, first guess at the structure, which DFT may not use (30 atoms): 11 s on 4 vCPUs (AMD EPYC).", "VASP, vdW-DF3-opt2 single point, 2 runs (30 atoms): 50 s (18 k-points, spin-polarised, light settings) and 2.0 min (100 k-points) on 32 vCPUs (AMD EPYC).", "The learned potential PET-OMat, finite-difference Hessian to precondition DFT's relaxation (30 atoms): 12 s on 4 vCPUs (Intel Xeon).", "VASP, vdW-DF3-opt2 relaxation (30 atoms, 18 k-points, 3 steps): 1.7 min on 32 vCPUs (AMD EPYC).", "VASP, vdW-DF3-opt2 single point with band energies (30 atoms, 48 k-points, bands at 84 k-points): 6.6 min on 32 vCPUs (AMD EPYC).", "Together these used 5.9 vCPU-hours."]}}